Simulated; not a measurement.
{"formula": "Ba2Ru2As2N", "space_group": "C2/m", "property": "plasma frequency and Fermi velocity", "method": {"name": "r²SCAN", "program": "The DFT code and BoltzTraP2 26.3.1", "known_error": "In our tests on 28 metals, its plasma frequencies missed the measured ones by 13% in the median and were mostly too high, most of all in the magnets Fe and FeSn, at 1.7 and 2.6 times the measured."}, "notes": ["BoltzTraP2 interpolated the bands from 947 irreducible k-points. The sums over the Fermi surface are at 300 K, without spin–orbit coupling. The plasma frequency is Drude's, unscreened. All electrons are taken to have one mean free path λ, which isn't calculated. Correlations that make electrons heavier are left out."], "structure": {"cell": {"a": 11.68, "b": 4.117, "c": 7.616, "beta": 123.3}, "sites": [["Ba", "4i", 0.4401, 0, 0.6852], ["Ru", "4i", 0.1785, 0, 0.057], ["As", "4i", 0.1962, 0, 0.7532], ["N", "2a", 0, 0, 0]], "relaxed_in": "r²SCAN", "starting_structure": "a calculated one from the Alexandria database"}, "values": {"plasma_frequency_eV": 2.38, "rms_fermi_velocity_1e5_m_per_s": 3.22, "resistivity_times_mean_free_path_1e-16_ohm_m2": 30.5, "lowest_plasma_frequency_eV": 1.38, "highest_plasma_frequency_eV": 2.8, "resistivity_times_mean_free_path_along_best_axis_1e-16_ohm_m2": 23.3, "resistivity_times_mean_free_path_along_worst_axis_1e-16_ohm_m2": 73.1}, "ground_state": {"method": "r²SCAN", "program": "dft", "energy_above_hull_meV_per_atom": 18, "magnetic_order": "none"}, "notes_on_the_results": {"notes": ["The plasma frequency is 2.80 eV along b, 2.68 at 3° from the normal to the bc plane and 1.38 at 3° from c, with a root mean square of 2.38. On their own k-mesh, these sums have 0.46 states per eV and atom at the Fermi level.", "The resistivity times λ is 23.3 × 10⁻¹⁶ Ω m² along b, 24.0 at 5° from the normal to the bc plane and 73.1 at 5° from c, with a harmonic mean of 30.5."]}, "run_times": {"this_property": ["r²SCAN single point with band energies, 5 runs (7 atoms, 288 k-points): from 9 s (bands at 418 k-points) to 17 s (bands at 947 k-points) on 16 vCPUs (AMD EPYC), summing to 68 s.", "BoltzTraP2, band interpolation and Boltzmann transport, 3 runs (7 atoms, 5 bands): from 3 s (128 irreducible k-points) to 5 s (947 irreducible k-points) on 4 vCPUs (AMD EPYC), summing to 12 s.", "Together these used 19 vCPU-minutes."]}}